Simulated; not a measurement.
{"formula": "K2AuCl4", "space_group": "P4/mmm", "property": "electric field gradients and quadrupole couplings", "method": {"name": "r²SCAN+rVV10", "program": "dft", "known_error": "These runs use the DFT code's usual PAW data, as the ground state did."}, "notes": ["The gradients are for atoms at rest. Vzz is the tensor's principal value of largest size. A coupling is the size of eQVzz/h, for the isotope's tabulated quadrupole moment Q (Stone, IAEA, INDC(NDS)-0833, 2021).", "Spin–orbit coupling is left out, which can move the gradients at and beside Au. In our tests it moved some heavy elements' by next to nothing, and Bi's in Bi₂Se₃ by over half.", "The gradients are those of the magnetic state, whose order, uneven filling of the orbitals or slight distortion can give a site a gradient or an asymmetry that the structure's symmetry forbids. Where it makes a site's atoms differ, the largest is given. An NQR line leaves out the hyperfine field of that order, which would split it.", "The remaining notes are on the crystal's structure and ground state.", "Without a U, the gap in r²SCAN+rVV10 of a compound with moments on an open d shell can be several times too narrow.", "r²SCAN+rVV10 can choose the wrong magnetic order, or give one to a crystal that really has none."], "structure": {"cell": {"a": 7.154, "c": 3.945}, "sites": [["K", "2e", 0, 0.5, 0.5], ["Au", "1a", 0, 0, 0], ["Cl", "4j", 0.2405, 0.2405, 0]], "relaxed_in": "r²SCAN+rVV10", "starting_structure": "a calculated one from the Alexandria database"}, "values": {"sites": {"K": {"Vzz_1e21_V_per_m2": -0.086, "asymmetry": 0.61, "isotope": "39K", "quadrupole_coupling_size_MHz": 0.125, "highest_NQR_line_MHz": 0.066}, "Au": {"Vzz_1e21_V_per_m2": 23.4, "asymmetry": 0.0, "Vzz_axis": "along c", "isotope": "197Au", "quadrupole_coupling_size_MHz": 310, "highest_NQR_line_MHz": 155}, "Cl": {"Vzz_1e21_V_per_m2": 16.8, "asymmetry": 0.05, "isotope": "35Cl", "quadrupole_coupling_size_MHz": 33.1, "highest_NQR_line_MHz": 16.6}}}, "ground_state": {"method": "r²SCAN+rVV10", "program": "dft", "energy_above_hull_meV_per_atom": 29, "magnetic_order": "antiferromagnetic"}, "notes_on_the_results": {"notes": ["By Löwdin's projections in the DFT code, Au's d orbitals hold 9.48 electrons, and dxy + dx²−y² − (dxz + dyz)/2 − dz² is −0.34, with z along the axis of Vzz. These counts move charge from anions to cations, so they compare only between sites with like neighbours, and to about 0.03 electron. A positive imbalance makes Vzz more positive, but uneven p orbitals, which aren't counted, often outweigh it.", "The gradient at Au is less sure than the known error says. Those of linear gold(I) were 11 to 38% too small, and those of square-planar gold(III) up to 1.9 mm/s off, most of all where the measured one is near zero."]}, "run_times": {"this_property": ["r²SCAN+rVV10 single point with electric field gradients (14 atoms, 96 k-points, spin-polarised): 30 s on 4 vCPUs (Intel Xeon).", "r²SCAN+rVV10 single point (14 atoms, 96 k-points, spin-polarised): 24 s on 16 vCPUs (Intel Xeon).", "Together these used 8.4 vCPU-minutes."]}}